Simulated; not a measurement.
{"material": "amorphous SiO₂/largely crystalline HfO₂ with an oxide layer of 75% V and 25% Ti", "family": "dipole layers between amorphous silica and largely crystalline hafnia", "design": {"dopant": "V", "codopant": "Ti", "share": 25}, "added_cations_1e14_per_cm2": {"Ti": 1.81, "V": 5.44}, "method": "Learned potentials made this structure. NEP89 quenched the two films, and PET-MAD relaxed them, and then, with every mass set to 25 u, melted the middle of the stack at 5000 K, held it at 3200 K for 4.5 ps, cooled it to 1400 K in 9 ps and then to 100 K, and relaxed it. r²SCAN at 500 eV (PAW, Γ point, dipole correction) then relaxed it for up to 12 steps, towards 0.12 eV/Å. Atoms tagged 0 stayed where the potentials put them, and those tagged 2 moved as one body. The undoped stacks' and crystalline oxides' values were calculated beforehand in the DFT code, with the same PAW files. A threshold shift is the vacuum step of a blank, which is the same stack with a layer of HfO₂, less this stack's.", "check_against_measurements": "This method missed its check: for six elements, differences between mean shifts were 0.32 V off, where 0.25 was allowed and predicting no change gives 0.44. That supports a large change's direction, and not its size. The other quantities are unchecked. Measured with Ti alone, in other stacks: about +0.25 V for 1 nm of its oxide (Maeng et al., Applied Physics Letters 96, 082905, 2010). No measured shift was compared for V.", "limits": "There is no silicon channel, gate metal or fixed charge, and the layer was put at the interface by hand. The potentials have no explicit long-range electrostatics. PET-MAD's energies favour large dipoles more than r²SCAN's do, so it probably exaggerates differences between layers. The slab's free faces can set its gap. The melt's height is fixed by an assumed volume for each oxide, which the added thickness mostly repeats.", "note": "This is one small glass. Its step scatters from glass to glass by 0.6 to 1.2 V, depending on the layer, so only the mean of many is a prediction. A state's shares are as the DFT code divides it among the atoms, and another division would give other shares.", "zero_of_the_shifts": "The blank only adds HfO₂ to HfO₂, which should shift nothing, yet its vacuum step lies 0.26 ± 0.05 V from that of the stack with no layer, for an unknown cause. So the zero of these shifts is unsure by about that much, and those from the blank were mostly more negative than the measured ones. This layer's mean shift is negative from the blank and positive from the stack with no layer, so the calculation doesn't show which way it moves a threshold.", "threshold_shift_of_all_cells_V": {"mean": -0.222, "standard_error": 0.061, "cells": 125, "mean_from_the_stack_with_no_layer": 0.061}, "r2SCAN": {"vacuum_step_hafnia_less_silica_eV": -0.988, "slab_gap_eV": 1.842, "highest_filled_state_shares": {"O": 0.94, "Si": 0.0, "Hf": 0.06, "V": 0.0, "Ti": 0.0}, "lowest_empty_state_shares": {"O": 0.25, "Si": 0.0, "Hf": 0.02, "V": 0.66, "Ti": 0.06}, "threshold_shift_V": -0.918, "largest_force_left_eV_per_angstrom": 0.059, "dopants": {"Ti": {"effective_coordination_number": 5.02, "oxygen_bond_angstrom": 1.908, "share_of_its_oxygens_on_Si": 0.22, "share_of_its_oxygens_on_Hf": 0.56}, "V": {"effective_coordination_number": 3.74, "oxygen_bond_angstrom": 1.718, "share_of_its_oxygens_on_Si": 0.19, "share_of_its_oxygens_on_Hf": 0.33}}, "Si_O_Si_bridges": 45, "oxygens_on_one_Si": 6, "O_O_bonds": 0}, "structure_from_the_learned_potentials": {"cell_angstrom": [10.5, 10.5, 30.0], "elements": "O O O O O Si O Si O O O O Si O Si O Si O Si O O O O Si O Si Si Si O Si O O O Si O Si Si O Si Si O O Si O O Si O Si O O O O O O O Si Si O O O O Si O O O O O O Si O O Si O Hf O O O O Hf Hf O O Hf O O Hf O O Hf O Hf O O O O O Hf O Hf O O O O O O O Hf O O O Hf Hf Hf O O Hf O Hf Hf O O O Hf Hf Hf O O O O O O Hf Hf Hf O O Hf O O O O O O Hf O O V O O O O V O O V O O Ti O Ti O O V O O V O O O V O", "tags": "000101110101011001100000000101101110000000101101110011000101111110111101122221211211221121212222121122221221211221121212221111222112111211111212111111111111111111111111111", "positions_angstrom": [[1.98, 3.914, 8.058], [7.871, 2.614, 8.176], [5.545, 5.747, 6.68], [7.098, 9.717, 10.131], [4.013, 0.08, 6.1], [1.484, 1.888, 11.955], [5.411, 5.159, 10.785], [1.715, 4.805, 11.22], [9.98, 6.447, 5.298], [6.962, 1.544, 11.764], [4.756, 4.007, 8.448], [6.933, 7.49, 15.748], [0.583, 4.335, 8.788], [5.075, 8.191, 10.526], [2.924, 6.637, 13.059], [0.914, 9.46, 9.037], [7.845, 2.907, 6.561], [8.943, 3.63, 16.904], [2.015, 0.011, 9.625], [8.814, 4.104, 6.04], [8.344, 1.584, 5.725], [6.611, 7.559, 8.357], [1.002, 4.284, 5.644], [5.262, 9.753, 6.716], [1.362, 9.98, 6.524], [8.335, 0.04, 6.248], [10.143, 5.045, 6.138], [9.611, 0.457, 13.535], [5.351, 8.254, 6.092], [4.497, 1.48, 12.267], [1.477, 1.298, 10.443], [2.798, 0.661, 8.351], [8.727, 3.272, 12.995], [7.843, 0.306, 11.103], [2.909, 1.541, 12.608], [9.176, 7.733, 5.936], [5.084, 4.227, 6.878], [10.095, 8.07, 7.233], [2.203, 3.553, 6.47], [0.196, 9.522, 7.589], [6.27, 3.27, 6.31], [4.989, 9.603, 8.303], [4.08, 9.05, 11.486], [9.394, 0.018, 7.503], [8.899, 1.087, 10.15], [4.517, 3.961, 10.079], [2.123, 1.965, 6.165], [5.483, 5.276, 12.422], [8.612, 10.259, 12.437], [4.684, 2.536, 10.956], [6.756, 10.362, 6.587], [8.835, 9.25, 5.319], [6.173, 6.423, 13.345], [3.955, 5.362, 13.002], [10.26, 2.956, 8.96], [2.582, 0.539, 6.752], [6.294, 7.138, 6.81], [2.823, 9.549, 10.623], [7.734, 7.048, 6.129], [6.287, 3.893, 12.722], [8.059, 3.56, 10.535], [7.49, 3.095, 11.984], [4.842, 10.414, 11.931], [1.85, 6.229, 11.932], [3.607, 8.068, 12.7], [10.331, 5.324, 7.741], [3.008, 4.406, 10.366], [0.567, 5.129, 10.152], [8.797, 2.555, 9.473], [6.925, 2.535, 18.776], [3.7, 4.014, 6.062], [5.999, 8.768, 9.324], [7.022, 10.476, 19.062], [1.869, 7.33, 23.174], [5.366, 0.647, 24.702], [0.118, 0.961, 22.876], [5.365, 3.454, 24.64], [1.913, 10.186, 20.939], [8.87, 2.08, 23.169], [5.202, 1.007, 19.234], [0.138, 0.113, 19.277], [1.866, 0.648, 24.697], [3.622, 3.803, 20.55], [4.089, 7.74, 18.975], [5.37, 8.708, 24.648], [5.37, 7.331, 23.178], [10.216, 7.947, 18.857], [5.26, 10.093, 20.75], [3.62, 9.996, 24.273], [1.812, 7.711, 21.022], [0.12, 9.998, 24.272], [8.928, 4.889, 20.877], [3.618, 0.962, 22.882], [8.869, 5.895, 24.699], [5.364, 5.894, 24.702], [7.123, 8.739, 22.697], [1.917, 1.093, 19.502], [0.118, 6.214, 22.88], [8.783, 0.93, 19.334], [5.431, 7.553, 21.088], [1.867, 5.894, 24.695], [3.618, 6.214, 22.879], [1.865, 3.455, 24.634], [7.118, 6.215, 22.886], [1.845, 2.378, 21.074], [3.612, 3.484, 22.684], [0.116, 4.744, 24.264], [10.488, 4.443, 15.093], [0.118, 8.735, 22.694], [2.183, 4.773, 16.699], [0.277, 3.919, 20.547], [3.614, 4.744, 24.266], [5.367, 2.08, 23.173], [8.786, 2.33, 20.838], [9.948, 6.578, 13.461], [7.12, 9.997, 24.278], [5.468, 2.299, 20.948], [1.867, 2.079, 23.166], [7.021, 9.028, 20.59], [1.872, 8.706, 24.643], [8.867, 3.456, 24.638], [0.113, 3.485, 22.681], [0.457, 3.862, 17.234], [5.467, 6.462, 19.327], [0.206, 9.007, 20.65], [8.793, 10.053, 20.816], [7.116, 3.488, 22.687], [7.119, 0.965, 22.888], [8.87, 8.707, 24.651], [5.132, 1.064, 16.842], [0.798, 9.79, 16.854], [7.117, 4.745, 24.271], [7.132, 3.699, 20.589], [3.543, 8.86, 20.515], [10.368, 5.142, 18.718], [8.873, 0.648, 24.699], [8.895, 6.377, 19.476], [1.981, 4.872, 20.549], [7.193, 7.578, 19.127], [4.387, 6.217, 15.647], [9.117, 1.537, 14.706], [3.627, 8.738, 22.692], [8.969, 7.566, 21.081], [8.87, 7.334, 23.179], [1.266, 3.499, 12.069], [0.493, 2.667, 18.9], [6.37, 6.157, 15.159], [6.096, 5.049, 16.724], [2.025, 7.515, 17.45], [7.814, 5.074, 14.886], [3.489, 10.398, 18.988], [3.895, 4.961, 16.689], [2.01, 6.644, 14.408], [0.301, 1.159, 12.724], [10.236, 0.575, 16.121], [6.886, 2.728, 15.731], [7.346, 5.034, 18.927], [7.225, 3.794, 17.412], [4.247, 3.385, 15.871], [8.775, 3.568, 14.784], [5.103, 1.665, 13.806], [10.213, 7.126, 16.092], [0.588, 8.111, 17.288], [9.005, 0.677, 17.238], [10.183, 9.93, 14.64], [5.306, 2.069, 15.529], [3.576, 2.421, 19.099], [4.176, 5.041, 18.404], [5.382, 4.885, 20.684], [0.315, 6.202, 14.704], [0.721, 1.953, 16.328]]}, "structure_after_r2SCAN": {"cell_angstrom": [10.5, 10.5, 30.0], "elements": "O O O O O Si O Si O O O O Si O Si O Si O Si O O O O Si O Si Si Si O Si O O O Si O Si Si O Si Si O O Si O O Si O Si O O O O O O O Si Si O O O O Si O O O O O O Si O O Si O Hf O O O O Hf Hf O O Hf O O Hf O O Hf O Hf O O O O O Hf O Hf O O O O O O O Hf O O O Hf Hf Hf O O Hf O Hf Hf O O O Hf Hf Hf O O O O O O Hf Hf Hf O O Hf O O O O O O Hf O O V O O O O V O O V O O Ti O Ti O O V O O V O O O V O", "tags": "000101110101011001100000000101101110000000101101110011000101111110111101122221211211221121212222121122221221211221121212221111222112111211111212111111111111111111111111111", "positions_angstrom": [[1.98, 3.914, 8.058], [7.871, 2.614, 8.176], [5.545, 5.747, 6.68], [7.14, 9.637, 10.12], [4.013, 0.08, 6.1], [1.626, 1.885, 11.926], [5.598, 5.068, 10.794], [1.823, 4.764, 11.204], [9.98, 6.447, 5.298], [7.077, 1.394, 11.782], [4.756, 4.007, 8.448], [7.299, 7.337, 15.71], [0.583, 4.335, 8.788], [5.064, 8.144, 10.486], [3.122, 6.575, 13.03], [0.914, 9.46, 9.037], [7.845, 2.907, 6.561], [9.465, 3.134, 16.83], [2.036, -0.004, 9.623], [8.814, 4.104, 6.04], [8.344, 1.584, 5.725], [6.611, 7.559, 8.357], [1.002, 4.284, 5.644], [5.262, 9.753, 6.716], [1.362, 9.98, 6.524], [8.335, 0.04, 6.248], [10.143, 5.045, 6.138], [9.853, 0.24, 13.426], [5.351, 8.254, 6.092], [4.64, 1.438, 12.225], [1.593, 1.336, 10.406], [2.798, 0.661, 8.351], [8.869, 3.047, 12.993], [7.952, 0.191, 11.063], [3.066, 1.606, 12.581], [9.176, 7.733, 5.936], [5.084, 4.227, 6.878], [10.095, 8.07, 7.233], [2.203, 3.553, 6.47], [0.196, 9.522, 7.589], [6.27, 3.27, 6.31], [4.989, 9.603, 8.303], [4.102, 9.019, 11.459], [9.394, 0.018, 7.503], [8.943, 1.013, 10.077], [4.644, 3.915, 10.086], [2.123, 1.965, 6.165], [5.725, 5.178, 12.432], [8.799, 10.116, 12.339], [4.869, 2.468, 10.903], [6.756, 10.362, 6.587], [8.835, 9.25, 5.319], [6.551, 6.206, 13.382], [4.204, 5.365, 12.971], [10.26, 2.956, 8.96], [2.582, 0.539, 6.752], [6.294, 7.138, 6.81], [2.816, 9.517, 10.635], [7.734, 7.048, 6.129], [6.418, 3.74, 12.751], [8.116, 3.464, 10.569], [7.605, 2.936, 12.01], [4.895, 10.369, 11.86], [2.036, 6.18, 11.911], [3.706, 8.054, 12.71], [10.331, 5.324, 7.741], [3.135, 4.321, 10.416], [0.67, 5.122, 10.152], [8.815, 2.501, 9.455], [7.367, 2.314, 18.561], [3.7, 4.014, 6.062], [6.0, 8.751, 9.312], [7.854, 10.209, 18.982], [2.672, 6.965, 23.015], [6.17, 0.282, 24.543], [0.922, 0.596, 22.716], [6.169, 3.089, 24.48], [2.732, 9.817, 20.809], [9.673, 1.715, 23.01], [6.004, 0.671, 19.166], [1.02, -0.389, 19.031], [2.67, 0.282, 24.538], [4.317, 3.495, 20.396], [4.892, 7.409, 18.757], [6.174, 8.342, 24.489], [6.173, 6.966, 23.019], [11.062, 7.506, 18.738], [6.083, 9.728, 20.635], [4.423, 9.631, 24.114], [2.65, 7.33, 20.857], [0.924, 9.633, 24.112], [9.682, 4.54, 20.786], [4.422, 0.597, 22.722], [9.672, 5.53, 24.54], [6.167, 5.529, 24.542], [7.926, 8.374, 22.537], [2.729, 0.699, 19.369], [0.922, 5.849, 22.72], [9.709, 0.514, 19.188], [6.227, 7.186, 20.891], [2.67, 5.529, 24.536], [4.422, 5.849, 22.72], [2.668, 3.089, 24.475], [7.921, 5.85, 22.727], [2.598, 2.007, 20.91], [4.415, 3.119, 22.525], [0.919, 4.378, 24.105], [10.886, 4.07, 14.988], [0.922, 8.369, 22.534], [2.621, 4.42, 16.538], [0.976, 3.499, 20.395], [4.418, 4.379, 24.106], [6.171, 1.715, 23.013], [9.556, 1.983, 20.6], [10.181, 6.247, 13.506], [7.923, 9.632, 24.118], [6.276, 1.931, 20.845], [2.671, 1.714, 23.007], [7.842, 8.66, 20.43], [2.675, 8.34, 24.484], [9.67, 3.091, 24.479], [0.917, 3.12, 22.522], [0.966, 3.358, 17.071], [6.227, 6.086, 19.05], [1.06, 8.594, 20.499], [9.665, 9.679, 20.651], [7.92, 3.123, 22.527], [7.922, 0.6, 22.729], [9.674, 8.341, 24.492], [5.678, 0.664, 16.602], [1.433, 9.318, 16.477], [7.92, 4.38, 24.111], [7.868, 3.345, 20.439], [4.386, 8.486, 20.356], [11.05, 4.656, 18.57], [9.677, 0.283, 24.54], [9.678, 5.998, 19.348], [2.642, 4.499, 20.46], [7.995, 7.21, 18.958], [4.868, 5.886, 15.583], [9.461, 1.249, 14.675], [4.43, 8.373, 22.533], [9.759, 7.213, 20.926], [9.673, 6.968, 23.02], [1.331, 3.481, 12.068], [1.162, 2.169, 18.734], [6.762, 5.959, 15.208], [6.541, 5.02, 16.99], [2.717, 7.072, 17.166], [8.201, 4.803, 15.121], [4.313, 10.034, 18.862], [4.289, 4.711, 16.724], [2.268, 6.45, 14.404], [0.495, 1.037, 12.641], [10.826, 0.117, 15.908], [7.3, 2.516, 15.603], [8.195, 4.654, 18.792], [7.732, 3.58, 17.289], [4.759, 3.106, 16.097], [9.128, 3.236, 14.768], [5.289, 1.55, 13.754], [10.643, 6.691, 16.165], [1.276, 7.694, 17.119], [9.684, 0.161, 17.105], [10.526, 9.617, 14.381], [5.72, 1.821, 15.456], [4.35, 2.062, 18.999], [4.518, 4.768, 18.429], [6.134, 4.52, 20.43], [0.624, 5.842, 14.687], [1.289, 1.514, 16.062]]}, "run_times": ["melt and quench of 2 cells with the learned potential PET-MAD, 64 runs (171 atoms): 2,806 to 5,474 s each on 4 vCPUs (AMD EPYC, Intel Xeon).", "r²SCAN relaxation, 127 runs (171 atoms): 115 to 875 s each on 16 vCPUs (AMD EPYC, Intel Xeon).", "HSE06 single point, 4 runs (171 atoms): 516 to 1,240 s each on 16 vCPUs (AMD EPYC, Intel Xeon)."]}